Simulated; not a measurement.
{"step": "SiFI* → SiI* + F*", "face": "IrSi(011)", "about": "Part of a network of reactions for the thermal atomic layer deposition of IrSi on itself. The slab was cut from the crystal at rev-vdW-DF2's lattice (a = 5.556, b = 3.295, c = 6.265 Å), and is 7.4 Å thick, with its lowest 50% of atoms held and Si outermost. In rev-vdW-DF2 it had the lowest surface energy, by only 1 to 3%, of 38 endings of 9 low-index faces that aren't polar, each in its smallest cell, at chemical potentials midway between those of the film's equilibria with its two neighbouring solids. In rev-vdW-DF2's tests of this slab with Cl, CO and an adatom, a finer k-mesh than the energies' moved an energy of adsorption by up to 0.03 eV (1.6%), and more held layers by 0.07 eV (4.1%), where the percentages are of those energies' mean size.", "method": "Plane-wave PAW DFT in our DFT code. rev-vdW-DF2 made the structures and vibrations, from starts that learned potentials proposed, and r²SCAN+rVV10, optB88-vdW and RPBE are single points on those structures. optB88-vdW is close kin to rev-vdW-DF2, so their agreement shows little, and RPBE has no dispersion, so it binds large fragments too weakly. A star marks what is adsorbed. Each fragment is alone in its cell on a clean face, where a film that grows is crowded and rough. Energies are electronic, with no zero-point energy unless they say so. The slab is Ir48Si48, with its lowest 48 atoms held, in a cell of 1.57 nm² by 25 Å, with a dipole correction. Its k-mesh is 2×2 shifted for structures and 2×2 shifted for energies, which are extrapolated from a Gaussian smearing of 0.2 eV. Each energy had a search for lower electronic states. rev-vdW-DF2's also tested for a magnet, and the other methods have spin only where it found one. Wavenumbers are with the slab held still, so by the reduced mass the stretch of a bond to one of its atoms is too low, by up to about half where that atom is much the lighter. Reactants and products are each at their lowest found, and apart, from runs that aren't among those timed here. Atoms count as bonded within 1.22 times the sum of their covalent radii plus 0.1 Å, and hollows of different stacking aren't told apart.", "search": "The learned potential PET-MAD began 18 scans and 40 guesses with the bonds half made, and refined the lowest, which it also tried at 24 other places. Another learned potential climbed from 32 copies of the lowest tops. DFT tried 2 of the lowest paths, and a lower one may exist. Moves between sites and conformers are taken to be faster than the step. One calculator jumped between all these structures, which is the likely cause of any warning on its trajectory's energy.", "known_errors": ["Against 15 barriers of small molecules on Ru, Rh, Ir and NiAl, derived from measurements (three are those of functionals that match molecular beams, one of them RPBE), the mean absolute error was 0.41 eV (46% of the mean size) in rev-vdW-DF2, 0.50 (55%) in r²SCAN+rVV10, 0.35 (39%) in optB88-vdW and 0.16 (18%) in RPBE. On average rev-vdW-DF2 put the 7 from the gas 0.56 eV (77%) too low, the 5 splittings on the surface 0.29 eV (31%) too low and the 3 recombinations 0.28 eV (22%) too high. In rev-vdW-DF2, 29 differences between them of over 0.2 eV (0.87 on average) were 58% off, and 86% had the right sign. So rev-vdW-DF2 missed our pass mark (0.2 eV and 25%, with differences under 50% off and 85% right in sign). RPBE met it. Trends between faces are barely tested. No measured case had a halogen, a precursor or a large ligand, or was on Mo or a silicide.", "A random 162 steps were searched again on PET-MAD alone, about three times as hard and from another seed. In rev-vdW-DF2 its top was over 0.1 eV lower (about 14% of a typical barrier) in 24, and that much higher in 11. Only 10 of the lower ones were converged saddles that lead to the products, and those were at most 0.5 eV lower.", "As a test of the program alone, VASP made r²SCAN+rVV10 single points on the same structures for 1099 steps of smaller fragments without spin. Its barriers differed from our DFT code's by a mean 0.004 eV (0.6% of their mean size), and by at most 0.03."], "outcome": "The top is a saddle that was converged on DFT's forces, with a negative curvature along its mode. DFT relaxations from its two sides gave the structures before and after it. Those could stop at 0.05 eV/Å, so either may be a shelf and no true minimum.", "top_above_the_reactants_eV": {"rev-vdW-DF2": 0.53, "r²SCAN+rVV10": 0.59, "optB88-vdW": 0.51, "RPBE": 0.5, "range": "0.09 eV, 17% of their mean size (0.08 eV without RPBE)"}, "reaction_energy_eV": {"rev-vdW-DF2": 0.09, "r²SCAN+rVV10": 0.15, "optB88-vdW": 0.07, "RPBE": 0.12, "range": "0.08 eV, 74% of their mean size (0.08 eV without RPBE)", "signs": "agree"}, "rates": {"about": "By transition-state theory, at kT/h over the highest in free energy of the top and the two sides, with no tunnelling, diffusion or count of equivalent paths. Where two fragments meet, a constant is per site, and is to be multiplied by both coverages. The adsorbate's atoms vibrate harmonically on a rigid slab, with imaginary modes and those under 50 cm⁻¹ raised to that, which understates the entropy of what is loosely bound.", "°C": [200, 300, 400], "forward": {"rev-vdW-DF2_zero_point_change_to_the_top_eV": -0.02, "rev-vdW-DF2_prefactor_over_the_top_at_300_°C_per_s": "2.9e+12", "log10_rate_constant_per_s": {"rev-vdW-DF2": [7.1, 8.1, 8.7], "r²SCAN+rVV10": [6.4, 7.5, 8.3], "optB88-vdW": [7.3, 8.2, 8.9], "RPBE": [7.4, 8.3, 8.9], "range": [1.0, 0.8, 0.6], "range_without_RPBE": [0.9, 0.7, 0.6]}}, "backward": {"rev-vdW-DF2_zero_point_change_to_the_top_eV": 0.0, "rev-vdW-DF2_prefactor_over_the_top_at_300_°C_per_s": "1.7e+12", "log10_rate_constant_per_s": {"rev-vdW-DF2": [7.6, 8.4, 8.9], "r²SCAN+rVV10": [7.6, 8.4, 9.0], "optB88-vdW": [7.5, 8.4, 8.9], "RPBE": [8.2, 8.9, 9.4], "range": [0.7, 0.5, 0.5], "range_without_RPBE": [0.1, 0.0, 0.1]}}}, "in_rev-vdW-DF2": {"apart": {"SiFI*": "Si to 2 Ir; I to 1 Si", "F*": "F to 1 Si", "SiI*": "Si to 2 Ir; I to 1 Si"}, "along_the_path": {"before": {"eV_against_the_top_on_the_structures_mesh": -0.36, "parting_F1–Si2_Å": 1.62, "bonded": "Si to 2 Ir"}, "top": {"eV_against_the_top_on_the_structures_mesh": 0.0, "parting_F1–Si2_Å": 2.12, "bonded": "F to 1 Si; Si to 2 Ir and 1 Si"}, "after": {"eV_against_the_top_on_the_structures_mesh": -0.13, "parting_F1–Si2_Å": 3.03, "bonded": "F to 1 Si; Si to 2 Ir"}}, "at_the_top": {"bonds_to_the_slab_Å": {"F1–Si(s)": [1.76], "Si2–Ir(s)": [2.31, 2.32], "Si2–Si(s)": [2.89]}, "own_bonds_Å": {"F1–Si2": 2.12, "Si2–I3": 2.46}, "bader_charge_e": 0.16, "bader_charges_e": {"F1": -0.88, "Si2": 1.46, "I3": -0.42}, "work_function_eV": {"clean": 4.95, "with_it": 4.9}, "d_band_centre_of_the_bonded_atoms_when_clean_eV": -2.11, "largest_move_of_a_slab_atom_Å": 0.31, "wavenumbers_cm-1": "101i 24 34 102 184 203 291 434 485", "structure_Å": "F1 0.00 0.00 1.74; Si2 1.99 0.55 1.24; I3 2.39 1.69 3.38; Si(s) -0.65 0.19 0.11; Ir(s) 1.30 1.40 -0.79; Ir(s) 3.33 -0.54 -0.30"}}, "run_times": ["a search for a fragment's poses with the learned potential PET-MAD (99 atoms): 354 s on 16 vCPUs (AMD EPYC).", "a search for a step's saddles with the learned potential PET-MAD (99 atoms): 631 s on 16 vCPUs (AMD EPYC).", "rev-vdW-DF2 search for a saddle and its ends in our DFT code, with the learned potential PET-MAD choosing the steps (99 atoms): 1,583 s on 16 vCPUs (Intel Xeon).", "rev-vdW-DF2 relaxation of a slab in our DFT code (96 atoms): 55 s on 16 vCPUs (AMD EPYC).", "rev-vdW-DF2 single point on a slab in our DFT code, with a search for lower electronic states, 3 runs (96 to 99 atoms): 29 to 576 s each on 16 vCPUs (AMD EPYC, Intel Xeon).", "r²SCAN+rVV10 single point on a slab in our DFT code, with a search for lower electronic states, 2 runs (96 to 99 atoms): 116 to 149 s each on 16 vCPUs (AMD EPYC).", "optB88-vdW single point on a slab in our DFT code, with a search for lower electronic states, 2 runs (96 to 99 atoms): 31 to 167 s each on 16 vCPUs (AMD EPYC, Intel Xeon).", "RPBE single point on a slab in our DFT code, with a search for lower electronic states, 2 runs (96 to 99 atoms): 21 to 36 s each on 16 vCPUs (AMD EPYC).", "searches for saddles and their ends with a learned potential, and not DFT (99 atoms): 24 s on one shared H100.", "rev-vdW-DF2 force constants of an adsorbate by finite differences in our DFT code (99 atoms): 714 s on 16 vCPUs (Intel Xeon)."]}